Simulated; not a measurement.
{"fragment": "Al(CH3)F", "formula": "AlCH3F", "face": "RuAl(110)", "about": "Part of a network of reactions for the thermal atomic layer deposition of RuAl on itself. The slab was cut from the crystal at rev-vdW-DF2's lattice (a = 2.993 Å), and is 6.3 Å thick, with its lowest 50% of atoms held and Al and Ru outermost. In rev-vdW-DF2 its surface energy is 42% above that of the lowest face that was tried, (100), at chemical potentials midway between those of the film's equilibria with its two neighbouring solids. In rev-vdW-DF2's tests of this slab with Cl, CO and an adatom, a finer k-mesh than the energies' moved an energy of adsorption by up to 0.007 eV (0.4%), a wider cell (where the site was the same) by 0.01 eV (0.6%), and more held layers by 0.05 eV (2.7%), where the percentages are of those energies' mean size. The clean slab has no moment in rev-vdW-DF2, but r²SCAN+rVV10 has a magnetic state that is 1 meV an atom lower, which isn't used.", "method": "Plane-wave PAW DFT. rev-vdW-DF2 made the structures and vibrations, from starts that learned potentials proposed, and r²SCAN+rVV10, optB88-vdW and RPBE are single points on those structures. optB88-vdW is close kin to rev-vdW-DF2, so their agreement shows little, and RPBE has no dispersion, so it binds large fragments too weakly. A star marks what is adsorbed. Each fragment is alone in its cell on a clean face, where a film that grows is crowded and rough. Energies are electronic, with no zero-point energy unless they say so. The slab is Al32Ru32, with its lowest 32 atoms held, in a cell of 1.01 nm² by 25 Å, with a dipole correction. Its k-mesh is 2×2 shifted for structures and 3×3 for energies, which are extrapolated from a Gaussian smearing of 0.2 eV. Each energy had a search for lower electronic states. rev-vdW-DF2's also tested for a magnet, and the other methods have spin only where it found one. Free molecules and solids were relaxed in rev-vdW-DF2 too, in cells and meshes of their own, and each method has one cutoff for them and the slab. Atoms count as bonded within 1.22 times the sum of their covalent radii plus 0.1 Å, and hollows of different stacking aren't told apart. Wavenumbers are with the slab held still, so by the reduced mass the stretch of a bond to one of its atoms is too low, by up to about half where that atom is much the lighter.", "search": "The learned potential PET-MAD relaxed 112 starts, which were made by docking it at random sites. It then tried 64 changes to the lowest. Another learned potential relaxed 144 more starts. DFT relaxed 5 of the proposed structures.", "known_errors": ["Against 9 binding energies of H, O and small molecules on Ru, Rh and Ir, derived from measurements, the mean absolute error was 0.33 eV (29% of the mean size) in rev-vdW-DF2, 0.49 (43%) in r²SCAN+rVV10, 0.33 (29%) in optB88-vdW and 0.29 (25%) in RPBE. In rev-vdW-DF2, all of them were too strong. RPBE's error is mostly that of NH₃ and two alkanes, which it binds too weakly or not at all. In rev-vdW-DF2, 7 differences between them of over 0.2 eV (0.61 on average) were 25% off, and 100% had the right sign. So rev-vdW-DF2 missed our pass mark (0.2 eV and 25%, with differences under 50% off and 85% right in sign). Trends between faces are barely tested. No measured case had a halogen, a precursor or a large ligand, or was on Mo or a compound.", "In all 26 whole reactions that were checked against tabulated enthalpies (of metal halides, carbonyls and RuO₄), all four methods put the way from the gaseous precursor to the film too far uphill, by a mean 1.6 to 1.9 eV a molecule (47% to 57% of the mean size). Their spread doesn't show this error, and how it's shared among the steps is unknown.", "A random 75 early fragments were searched again, about three times as hard and from another seed. In rev-vdW-DF2 that found a state over 0.1 eV lower (3% of a mean formation energy) in 6 of them, by at most 0.8 eV. The larger ones among them had had about 50 to 65 starts on PET-MAD, where later ones have 112."], "first_starts_that_became_something_else_on_PET-MAD": {"AlF* + CH3*": 20}, "formation_energy_eV": {"reaction": "Al(solid) + CH4(g) + HF(g) → Al(CH3)F* + H2(g)", "rev-vdW-DF2": -2.31, "r²SCAN+rVV10": -2.52, "optB88-vdW": -2.45, "RPBE": -1.59, "range": "0.93 eV, 42% of their mean size (0.21 eV without RPBE)", "signs": "agree"}, "in_rev-vdW-DF2": {"bonded": "Al to 2 Al and 2 Ru; C to 1 Ru", "bonds_to_the_slab_Å": {"Al1–Ru(s)": [2.45, 2.47], "Al1–Al(s)": [2.89, 2.89], "C2–Ru(s)": [2.37]}, "own_bonds_Å": {"Al1–C2": 2.15, "C2–H3": 1.1, "C2–H4": 1.1, "C2–H5": 1.1, "Al1–F6": 1.67}, "bader_charge_e": 0.62, "bader_charges_e": {"Al1": 1.99, "C2": -0.57, "H3": 0.02, "H4": 0.04, "H5": 0.02, "F6": -0.88}, "work_function_eV": {"clean": 4.91, "with_it": 5.19}, "d_band_centre_of_the_bonded_atoms_when_clean_eV": -0.83, "largest_move_of_a_slab_atom_Å": 0.2, "wavenumbers_cm-1": "44 66 94 159 176 187 213 286 398 533 697 801 1178 1383 1397 2907 2978 2981", "poses_and_their_eV_above_it_on_the_structures_mesh": [["Al to 2 Al and 2 Ru; C to 1 Ru", 0.0], ["Al to 2 Al and 2 Ru; F to 1 Al", 0.06], ["Al to 2 Al and 2 Ru; F to 1 Ru", 0.21]], "structure_Å": "Al1 0.00 0.00 1.96; C2 1.21 1.70 2.48; H3 0.38 2.08 3.11; H4 1.84 2.58 2.27; H5 1.84 1.04 3.11; F6 -0.36 -0.51 3.51; Al(s) -1.66 1.27 -0.03; Al(s) 1.76 -1.15 -0.03; Ru(s) 0.96 1.35 0.16; Ru(s) -0.86 -1.22 -0.01"}, "doubts": ["Some of these results are doubtful; see the notes after them."], "notes_on_the_results": {"doubts": ["In DFT 1 of its 5 starts didn't stay whole, and the lowest of those became AlF* + CH3*, so this minimum may be a high and short-lived one, whose energy is no guide to how strongly the face binds it."]}, "run_times": ["a search for a fragment's poses with the learned potential PET-MAD (70 atoms): 354 s on 16 vCPUs (AMD EPYC).", "relaxations with a learned potential, and not DFT (70 atoms): 27 s on one shared H100.", "rev-vdW-DF2 relaxation of a slab, 6 runs (64 to 70 atoms): 22 to 166 s each on 16 vCPUs (AMD EPYC, Intel Xeon).", "rev-vdW-DF2 single point on a slab, with a search for lower electronic states, 4 runs (64 to 70 atoms): 15 to 615 s each on 16 vCPUs (AMD EPYC, Intel Xeon).", "r²SCAN+rVV10 single point on a slab, with a search for lower electronic states, 2 runs (64 to 70 atoms): 94 to 202 s each on 16 vCPUs (AMD EPYC, Intel Xeon).", "optB88-vdW single point on a slab, with a search for lower electronic states, 2 runs (64 to 70 atoms): 29 to 54 s each on 16 vCPUs (AMD EPYC).", "RPBE single point on a slab, with a search for lower electronic states, 2 runs (64 to 70 atoms): 24 to 106 s each on 16 vCPUs (AMD EPYC, Intel Xeon).", "rev-vdW-DF2 force constants of an adsorbate by finite differences in the DFT code (70 atoms): 535 s on 16 vCPUs (AMD EPYC)."]}